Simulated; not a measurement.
{"material": "amorphous SiO₂/largely crystalline HfO₂ with an oxide layer of Pr, at 10.9×10¹⁴ cations/cm²", "family": "thinner and thicker dipole layers between amorphous silica and largely crystalline hafnia", "design": {"dopant": "Pr", "codopant": null, "share": 50, "cations": 12}, "added_cations_1e14_per_cm2": {"Pr": 10.88}, "method": "Learned potentials made this structure. NEP89 quenched the two films, and PET-MAD relaxed them, and then, with every mass set to 25 u, melted the middle of the stack at 5000 K, held it at 3200 K for 4.5 ps, cooled it to 1400 K in 9 ps and then to 100 K, and relaxed it. r²SCAN in our DFT code at 500 eV (PAW, Γ point, dipole correction) then relaxed it for up to 12 steps, towards 0.12 eV/Å. Atoms tagged 0 stayed where the potentials put them, and those tagged 2 moved as one body. The undoped stacks' and crystalline oxides' values were calculated beforehand in our DFT code, with the same PAW files. A threshold shift is the vacuum step of a blank, which is the same stack with a layer of HfO₂, less this stack's. The learned potential is poor for open 4f shells, so it melted La in place of Pr, and only the DFT relaxation tells the two apart. There Pr is trivalent, with its 4f electrons held in the core, so their levels are left out of the gap. The blank's layer has as many cations as this one. What HSE06 adds to the blank is taken from a blank with eight. No cell was tested for whether bonds still join the silica to the hafnia.", "check_against_measurements": "At this dose the method failed its check. With La, Al and Y, mean shifts from the blank were 0.37 V off, where predicting no shift gives 0.29, though the three came out in the measured order. From the stack with no layer, which wasn't the check's zero, they were 0.20 V off. The measured values were interpolated or scaled from other doses, and the other elements and quantities are unchecked at this one. No measured shift was compared for Pr.", "limits": "There is no silicon channel, gate metal or fixed charge, and the layer was put at the interface by hand. The potentials have no explicit long-range electrostatics. PET-MAD's energies favour large dipoles more than r²SCAN's do, so it probably exaggerates differences between layers. The slab's free faces can set its gap. The melt's height is fixed by an assumed volume for each oxide, which the added thickness mostly repeats.", "note": "This is one small glass. Its step scatters from glass to glass by 0.6 to 1.2 V, depending on the layer, so only the mean of many is a prediction. A state's shares are as our DFT code divides it among the atoms, and another division would give other shares.", "caution": "Some of these results are doubtful; see the notes after them.", "zero_of_the_shifts": "The blank only adds HfO₂ to HfO₂, which should shift nothing, yet its vacuum step lies 0.41 ± 0.05 V from that of the stack with no layer, for an unknown cause. So the zero of these shifts is unsure by about that much, and those from the blank were mostly more negative than the measured ones.", "threshold_shift_of_all_cells_V": {"mean": -0.858, "standard_error": 0.08, "cells": 127, "mean_from_the_stack_with_no_layer": -0.445}, "r2SCAN": {"vacuum_step_hafnia_less_silica_eV": -0.026, "slab_gap_eV": 3.577, "highest_filled_state_shares": {"Si": 0.0, "O": 0.95, "Hf": 0.05, "Pr": 0.0}, "lowest_empty_state_shares": {"Si": 0.12, "O": 0.51, "Hf": 0.0, "Pr": 0.37}, "threshold_shift_V": -1.477, "largest_force_left_eV_per_angstrom": 0.327, "dopants": {"Pr": {"effective_coordination_number": 5.96, "oxygen_bond_angstrom": 2.452, "share_of_its_oxygens_on_Si": 0.49, "share_of_its_oxygens_on_Hf": 0.51}}, "Si_O_Si_bridges": 39, "oxygens_on_one_Si": 18, "O_O_bonds": 0}, "structure_from_the_learned_potentials": {"cell_angstrom": [10.5, 10.5, 31.0], "elements": "Si O O Si O O Si O O O O O O O O O O O Si Si O Si O O O O Si Si O O Si O O Si Si O Si O Si Si O O O O Si Si O O O O O O O Si Si O O O Si Si Si O O Si O O O Si O O O Si O O O O Hf O O O O Hf O O O O Hf O O O O O O Hf O Hf O O Hf O O O O Hf Hf Hf Hf Hf O Hf Hf Hf Hf O Hf Hf Hf O Hf O O O O Hf O Hf O O O O O O O O O O Hf O O Hf O Hf O O O Pr O O O Pr Pr Pr Pr Pr O Pr O Pr O Pr Pr O O O O O O O Pr O O O Pr O", "tags": "001001101000110110010000100110111011001001111000011011011100100101110101111211211112112222121222212212221121211121221122111221112212122211222112111111111111111111111111111111", "positions_angstrom": [[9.808, 4.388, 6.14], [6.827, 3.411, 7.933], [6.962, 5.874, 16.506], [0.954, 9.727, 6.587], [6.502, 7.398, 5.591], [4.857, 6.83, 10.091], [3.028, 4.506, 9.317], [2.878, 5.903, 8.495], [8.101, 7.781, 9.902], [0.759, 0.532, 5.601], [5.803, 4.938, 6.143], [9.678, 7.114, 7.595], [0.195, 6.655, 12.506], [4.365, 1.398, 11.909], [9.866, 4.404, 7.754], [3.0, 8.377, 9.27], [10.028, 1.795, 12.64], [4.779, 7.23, 7.428], [6.358, 0.833, 6.575], [0.053, 8.272, 12.339], [8.28, 4.0, 5.745], [10.03, 7.358, 6.032], [0.396, 3.266, 5.647], [7.738, 0.859, 7.474], [6.164, 1.907, 9.916], [0.888, 8.255, 5.906], [6.811, 3.658, 6.337], [7.161, 7.458, 16.109], [2.843, 9.955, 11.38], [4.859, 0.7, 7.291], [0.047, 4.144, 9.188], [2.892, 7.358, 11.709], [0.761, 8.961, 13.626], [3.263, 0.778, 7.725], [5.862, 3.377, 9.258], [3.291, 4.861, 10.904], [3.914, 7.117, 8.771], [10.159, 9.804, 7.609], [5.298, 0.27, 12.864], [6.037, 6.415, 6.786], [4.265, 3.652, 8.752], [0.556, 4.11, 12.202], [4.998, 6.167, 12.677], [1.625, 3.766, 9.076], [4.034, 6.224, 11.42], [0.844, 1.93, 6.452], [7.196, 6.24, 7.945], [6.655, 10.052, 5.594], [10.175, 5.834, 5.465], [1.859, 1.94, 11.385], [10.35, 5.478, 10.096], [2.39, 1.992, 7.015], [0.742, 8.604, 10.884], [3.104, 0.978, 10.95], [7.415, 8.677, 5.988], [7.023, 7.573, 14.491], [10.028, 2.906, 10.174], [3.313, 0.965, 9.341], [9.21, 0.554, 8.121], [8.287, 7.394, 8.363], [0.387, 2.622, 11.544], [6.299, 2.237, 5.73], [8.869, 8.301, 5.344], [2.35, 8.558, 10.762], [10.222, 1.77, 7.651], [6.135, 8.429, 16.846], [3.215, 6.823, 15.95], [9.906, 2.401, 14.216], [7.6, 8.695, 7.63], [8.875, 0.344, 9.66], [2.43, 9.941, 7.255], [10.114, 5.384, 11.728], [6.116, 0.034, 21.968], [4.461, 3.42, 16.142], [6.412, 5.334, 21.943], [6.238, 8.965, 25.645], [4.224, 2.133, 17.714], [0.512, 9.64, 16.42], [2.74, 8.967, 25.647], [2.146, 7.81, 20.94], [9.684, 5.186, 21.927], [8.146, 6.509, 21.376], [5.871, 0.916, 17.098], [4.484, 6.562, 23.642], [6.915, 10.482, 19.478], [3.418, 9.201, 17.396], [4.483, 2.564, 25.219], [9.736, 6.526, 25.604], [0.986, 9.286, 23.834], [2.736, 3.713, 25.656], [6.018, 3.004, 18.586], [6.234, 1.271, 25.59], [4.393, 5.156, 19.822], [2.737, 10.402, 24.113], [0.978, 1.316, 23.634], [6.238, 10.402, 24.117], [4.482, 1.311, 23.633], [0.687, 9.752, 19.355], [9.738, 10.406, 24.12], [9.738, 8.969, 25.651], [4.47, 2.851, 21.082], [4.487, 9.284, 23.828], [7.987, 1.315, 23.637], [4.488, 7.818, 25.223], [2.645, 3.867, 20.357], [7.79, 1.697, 18.664], [0.984, 2.564, 25.224], [0.937, 6.235, 21.498], [6.231, 3.713, 25.646], [0.957, 9.401, 21.237], [7.761, 9.622, 21.02], [9.738, 2.23, 21.257], [7.989, 7.818, 25.224], [9.637, 0.146, 21.747], [6.234, 5.153, 24.123], [2.735, 5.153, 24.129], [4.415, 0.883, 21.345], [1.408, 5.358, 19.748], [0.987, 7.82, 25.228], [9.734, 1.274, 25.594], [2.69, 10.429, 21.901], [7.684, 5.434, 19.705], [0.269, 7.076, 18.02], [9.736, 5.156, 24.13], [7.99, 6.564, 23.641], [9.801, 8.848, 18.134], [2.872, 1.244, 16.349], [4.695, 8.157, 19.433], [7.987, 4.038, 23.836], [7.99, 9.287, 23.831], [4.262, 0.66, 19.36], [2.737, 6.525, 25.6], [6.825, 7.996, 21.62], [2.732, 1.271, 25.584], [0.986, 4.04, 23.842], [6.24, 6.522, 25.594], [5.204, 9.608, 18.192], [2.673, 5.272, 22.033], [4.482, 4.035, 23.831], [7.984, 2.567, 25.223], [9.734, 3.715, 25.656], [6.079, 4.061, 20.305], [1.068, 2.888, 21.163], [0.982, 6.567, 23.646], [9.794, 1.839, 19.393], [2.659, 7.117, 18.278], [4.203, 0.038, 14.048], [8.991, 8.679, 12.486], [5.706, 3.687, 13.876], [4.558, 7.062, 21.364], [9.199, 9.483, 14.786], [7.158, 7.215, 12.033], [8.945, 5.424, 17.799], [6.947, 2.451, 15.518], [6.592, 1.081, 13.405], [6.788, 10.207, 9.82], [6.248, 4.434, 10.396], [3.246, 2.335, 14.434], [8.697, 3.463, 14.166], [4.976, 5.624, 15.076], [2.649, 9.094, 15.286], [9.291, 1.207, 15.141], [7.75, 2.662, 20.611], [0.878, 2.671, 14.856], [8.536, 5.262, 12.005], [8.52, 3.106, 17.326], [5.824, 9.566, 11.893], [8.693, 7.821, 16.557], [7.129, 3.234, 12.128], [8.522, 8.267, 19.633], [2.59, 2.898, 18.611], [8.888, 0.181, 17.661], [0.533, 1.373, 17.255], [10.071, 7.843, 21.606]]}, "structure_after_r2SCAN": {"cell_angstrom": [10.5, 10.5, 31.0], "elements": "Si O O Si O O Si O O O O O O O O O O O Si Si O Si O O O O Si Si O O Si O O Si Si O Si O Si Si O O O O Si Si O O O O O O O Si Si O O O Si Si Si O O Si O O O Si O O O Si O O O O Hf O O O O Hf O O O O Hf O O O O O O Hf O Hf O O Hf O O O O Hf Hf Hf Hf Hf O Hf Hf Hf Hf O Hf Hf Hf O Hf O O O O Hf O Hf O O O O O O O O O O Hf O O Hf O Hf O O O Pr O O O Pr Pr Pr Pr Pr O Pr O Pr O Pr Pr O O O O O O O Pr O O O Pr O", "tags": "001001101000110110010000100110111011001001111000011011011100100101110101111211211112112222121222212212221121211121221122111221112212122211222112111111111111111111111111111111", "positions_angstrom": [[9.808, 4.388, 6.14], [6.827, 3.411, 7.933], [6.897, 4.924, 15.862], [0.954, 9.727, 6.587], [6.502, 7.398, 5.591], [4.782, 6.77, 10.138], [3.001, 4.488, 9.286], [2.878, 5.903, 8.495], [8.044, 7.768, 9.878], [0.759, 0.532, 5.601], [5.803, 4.938, 6.143], [9.678, 7.114, 7.595], [0.025, 6.52, 12.508], [4.267, 1.107, 11.83], [9.866, 4.404, 7.754], [2.98, 8.358, 9.252], [9.901, 1.556, 12.434], [4.779, 7.23, 7.428], [6.358, 0.833, 6.575], [-0.162, 8.118, 12.145], [8.28, 4.0, 5.745], [10.03, 7.358, 6.032], [0.396, 3.266, 5.647], [7.738, 0.859, 7.474], [6.158, 1.901, 9.939], [0.888, 8.255, 5.906], [6.811, 3.658, 6.337], [7.039, 6.562, 15.677], [2.434, 9.926, 11.266], [4.859, 0.7, 7.291], [0.033, 4.096, 9.181], [2.785, 7.354, 11.702], [0.572, 8.867, 13.377], [3.263, 0.778, 7.725], [5.863, 3.374, 9.273], [3.161, 4.833, 10.882], [3.914, 7.117, 8.771], [10.159, 9.804, 7.609], [5.184, -0.089, 12.702], [6.037, 6.415, 6.786], [4.265, 3.652, 8.752], [0.417, 3.958, 12.244], [4.789, 6.01, 12.75], [1.609, 3.753, 9.0], [3.888, 6.174, 11.454], [0.844, 1.93, 6.452], [7.196, 6.24, 7.945], [6.655, 10.052, 5.594], [10.175, 5.834, 5.465], [1.844, 1.951, 11.416], [10.265, 5.377, 10.135], [2.39, 1.992, 7.015], [0.563, 8.308, 10.673], [2.963, 0.882, 10.894], [7.415, 8.677, 5.988], [7.16, 7.107, 14.167], [10.041, 2.816, 10.096], [3.262, 0.959, 9.321], [9.21, 0.554, 8.121], [8.287, 7.394, 8.363], [0.297, 2.51, 11.507], [6.299, 2.237, 5.73], [8.869, 8.301, 5.344], [2.169, 8.461, 10.675], [10.222, 1.77, 7.651], [5.727, 7.179, 16.373], [2.784, 6.26, 15.692], [9.688, 1.899, 14.063], [7.6, 8.695, 7.63], [8.938, 0.33, 9.662], [2.43, 9.941, 7.255], [9.98, 5.214, 11.758], [5.924, -0.983, 21.572], [4.246, 2.53, 15.992], [6.248, 4.269, 21.529], [6.058, 7.914, 25.241], [3.964, 0.939, 17.305], [0.413, 8.729, 16.224], [2.56, 7.917, 25.243], [2.03, 6.748, 20.717], [9.502, 4.119, 21.531], [7.98, 5.468, 20.992], [5.789, -0.068, 16.694], [4.304, 5.512, 23.238], [6.814, 9.444, 19.105], [3.388, 8.66, 17.03], [4.302, 1.514, 24.814], [9.556, 5.476, 25.199], [0.806, 8.236, 23.429], [2.556, 2.662, 25.252], [5.921, 1.988, 18.13], [6.054, 0.221, 25.185], [4.3, 4.101, 19.402], [2.556, 9.351, 23.709], [0.798, 0.266, 23.23], [6.058, 9.352, 23.712], [4.302, 0.261, 23.229], [0.705, 8.49, 19.034], [9.557, 9.356, 23.715], [9.558, 7.919, 25.247], [4.323, 1.841, 20.684], [4.307, 8.234, 23.423], [7.806, 0.265, 23.233], [4.308, 6.768, 24.819], [2.532, 2.896, 19.887], [7.63, 0.655, 18.274], [0.804, 1.514, 24.819], [0.78, 5.128, 21.089], [6.051, 2.662, 25.242], [0.802, 8.293, 20.971], [7.576, 8.6, 20.725], [9.601, 1.172, 20.861], [7.809, 6.768, 24.82], [9.493, -0.946, 21.406], [6.054, 4.102, 23.718], [2.555, 4.103, 23.725], [4.229, -0.116, 20.992], [1.368, 4.444, 19.288], [0.807, 6.77, 24.824], [9.554, 0.223, 25.19], [2.503, 9.413, 21.515], [7.522, 4.452, 19.286], [-0.048, 6.129, 17.69], [9.556, 4.106, 23.726], [7.81, 5.514, 23.237], [9.605, 7.934, 17.856], [2.531, 0.4, 15.891], [4.437, 7.224, 19.032], [7.807, 2.988, 23.432], [7.81, 8.237, 23.427], [4.245, -0.324, 19.019], [2.556, 5.475, 25.196], [6.624, 6.945, 21.226], [2.552, 0.22, 25.18], [0.805, 2.989, 23.437], [6.059, 5.472, 25.19], [5.177, 8.596, 17.822], [2.522, 4.18, 21.628], [4.302, 2.985, 23.427], [7.804, 1.516, 24.819], [9.554, 2.665, 25.252], [5.945, 3.006, 19.875], [0.85, 1.994, 20.672], [0.802, 5.517, 23.242], [9.646, 0.555, 19.052], [2.247, 6.723, 17.988], [4.084, -0.437, 13.822], [8.772, 8.462, 12.294], [5.241, 3.227, 13.706], [4.398, 5.925, 20.92], [8.994, 8.826, 14.707], [6.973, 6.874, 11.824], [8.785, 4.525, 17.367], [6.627, 1.928, 15.419], [6.477, 0.733, 13.22], [6.876, 10.13, 9.867], [6.222, 4.435, 10.418], [2.991, 1.793, 14.161], [8.432, 2.921, 14.107], [4.579, 5.017, 15.093], [2.463, 8.515, 14.922], [9.191, 0.566, 14.837], [7.66, 1.645, 20.202], [0.634, 2.236, 14.739], [8.414, 5.0, 12.018], [8.512, 2.143, 17.07], [5.679, 9.253, 11.671], [8.434, 6.969, 16.374], [6.898, 3.011, 12.169], [8.363, 7.334, 19.332], [2.38, 1.744, 18.256], [8.669, -0.81, 17.129], [0.271, 0.631, 16.864], [9.912, 6.726, 21.225]]}, "notes_on_the_results": {"known_limit": "Where our DFT code holds a lanthanide's 4f shell in the core, it uses pslibrary's PAW files with an added f projector. That projector was set by agreement with VASP, so a repeat in VASP isn't wholly independent. "}, "run_times": ["melt and quench of 2 cells with the learned potential PET-MAD, 64 runs (174 atoms): 2,315 to 6,805 s each on 4 vCPUs (AMD EPYC, Intel Xeon).", "r²SCAN relaxation in our DFT code, 128 runs (174 atoms): 188 to 1,014 s each on 16 vCPUs (AMD EPYC, Intel Xeon).", "HSE06 single point in our DFT code, 4 runs (174 atoms): 614 to 946 s each on 16 vCPUs (AMD EPYC, Intel Xeon)."]}